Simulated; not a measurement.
{"formula": "WMo2Ga8", "space_group": "C2/m", "property": "optical response and colour of a metal", "method": {"name": "r²SCAN", "program": "dft", "known_error": "In our tests on 21 metals, its reflectance near 633 nm missed the measured one by 4 percentage points in the median, but by 19 to 28 in copper, TiN and AuAl₂, and in an earlier test by 38 in VN."}, "notes": ["The spectrum is that of independent particles, without local fields or spin–orbit coupling. The free electrons' damping isn't calculated, but taken as 0.1 eV. The transitions between bands are smeared by 0.1 eV, and their lifetimes, which would smooth peaks and dips, are left out.", "A reflectance is a flat surface's at normal incidence, and the colour is that of its mirror reflection in daylight. They and ε are means over polarisations. The film is free-standing and has that mean ε, and the sunlight is AM1.5G. The sphere is far smaller than the wavelength, and a value for a range is a mean over photon energy."], "caution": "Some of these results are doubtful; see the notes after them.", "values": {"unscreened_plasma_energy_of_free_electrons_eV": null, "polarisation_of_plasmon_and_onset": "none, as they are those of the mean ε", "lowest_plasmon_eV": null, "interband_onset_eV": null, "reflectance_percent": {"450 nm": 52, "550 nm": 52, "633 nm": 51, "650 nm": 50}, "permittivity_at_633_nm": {"ε1": 24, "ε2": 19}, "interband_ε2": {"0.5 eV": 10, "0.75 eV": 9.3, "1 eV": 10, "1.25 eV": 13, "1.5 eV": 14, "2 eV": 19, "3 eV": 21, "5 eV": 21}, "colour_CIELAB": {"L*": 77, "a*": -1, "b*": 0, "C*": 1}, "sunlight_absorbed_by_an_opaque_piece_percent": 50, "daylight_through_a_10_nm_film_percent": 17, "width_of_hyperbolic_range_eV": 0.0, "absorption_of_a_small_sphere_in_water_um2_per_um3": {"400 to 700 nm": 5.9, "700 to 1350 nm": 1.7}, "mean_interband_ε2_from_800_to_2500_nm": 11}, "structure": {"cell": {"a": 9.212, "b": 3.624, "c": 10.041, "beta": 99.3}, "sites": [["W", "2a", 0, 0, 0], ["Mo", "4i", 0.0952, 0, 0.6598], ["Ga", "4i", 0.1852, 0, 0.2791], ["Ga", "4i", 0.2726, 0, 0.9114], ["Ga", "4i", 0.3681, 0, 0.5416], ["Ga", "4i", 0.462, 0, 0.1792]], "relaxed_in": "r²SCAN", "starting_structure": "a calculated one from the Open Quantum Materials Database"}, "ground_state": {"method": "r²SCAN", "program": "dft", "energy_above_hull_meV_per_atom": 84, "magnetic_order": "none"}, "notes_on_the_results": {"notes": ["In this method it is a semimetal, whose few free carriers depend on how the Fermi level is smeared. Their plasma energy comes out about 1.1 eV (1.2 at 39° from a, 1.1 along b and 0.9 at 30° from c), which is too rough to count as a value, and the plasmon gets none either.", "Up to 8 eV, the mean ε₂ of the transitions between bands has local peaks of 24 at 2.5 eV and 25 at 3.8 eV. It is already over 1 at 0.3 eV, the lowest energy that is looked at, so no onset is given.", "At 633 nm, depending on the polarisation, the reflectance runs from 47 to 54%, a contrast of 6 points by the unrounded values.", "The absorption of a small sphere of it in water has no strong, clear peak between 0.5 and 5 eV, but rises to 25 μm² per μm³ by 5 eV. The sphere's plasmon needs ε₁ near −3.5 and a small ε₂.", "From 4.33 eV to 5.31 eV, ε₁ is negative for one polarisation and positive for another. But to count as hyperbolic it has to be larger in size than ε₂ in both, and no such range is 0.05 eV wide. Within that stretch it comes nearest at 4.85 eV, where ε is −5.4 + 24i at 6° from c and 4.3 + 20i nearly perpendicular to the bc plane."]}, "run_times": {"this_property": ["r²SCAN single point with independent-particle optics (11 atoms, 384 k-points, 192-point k-mesh for the optics, 140 bands, k·p interpolation between the k-points): 43 s on 16 vCPUs (Intel Xeon)."]}}